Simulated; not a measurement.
{"formula": "Fr2Pb2S3", "space_group": "I2_13", "property": "relaxed structure and formation energy", "method": {"name": "r²SCAN+rVV10", "program": "dft", "known_error": "On compounds with a large volume per atom in our tests, it missed measured formation enthalpies by 0.06 eV per atom and volumes by 1.7% on average."}, "notes": ["A learned potential took the relaxation's first steps, and DFT finished it. No distortion of lower symmetry was looked for, except any that an order of spins or orbitals brings, so the crystal may be unstable against one.", "The values with spin–orbit coupling rest on a further run, with no atom moved. All the others leave it out. In our tests on four compounds of Pb, formation energies lay 0.12 eV per atom below measured enthalpies on average without the coupling, and 0.03 below with it.", "The hull is built from a list of measured and predicted phases of these elements, in the same method. Most of those were relaxed by a learned potential and then loosely by DFT, which in a few left the potential's cell as it was.", "The formation energy is relative to bcc Fr (a calculated form, as the solid has never been made), fcc Pb and orthorhombic S₈.", "Our list of phases has no other structure of this formula, so none was compared.", "Nearly all the compounds of Fr from which the hull is built are copies of like elements' compounds, so a missing competing phase is likelier than usual.", "Francium has no stable isotope, so this crystal is radioactive.", "Without spin–orbit coupling, the gap in r²SCAN+rVV10 of a compound of Pb, Bi or Po can be far wider than the real one, as it is in PbTe and Bi₂Te₃.", "With spin–orbit coupling a gap in r²SCAN+rVV10 is usually too narrow, so it needn't be nearer the real one than the gap without."], "values": {"formation_energy_eV_per_atom": -0.877, "energy_above_hull_meV_per_atom": 50, "band_gap_eV": 1.67, "gap_is_direct": false, "least_direct_gap_eV": 1.68, "density_g_per_cm3": 5.31, "volume_Å3_per_atom": 42.75, "magnetic_order": "none", "formation_energy_with_spin_orbit_eV_per_atom": -0.836, "band_gap_with_spin_orbit_eV": 0.92, "least_direct_gap_with_spin_orbit_eV": 0.92, "dimensions_of_bonding": 3, "is_polar": false, "nearest_neighbours_Å": {"Pb–S": 2.64, "Fr–S": 3.53}, "neighbours": {"Fr": "6 S (3 at 3.53 and 3 at 3.73 Å)", "Pb": "3 S at 2.64 Å [PbS₃ trigonal pyramid]", "S": "2 Pb at 2.64 Å (160° apart) and 4 Fr (2 at 3.53 and 2 at 3.73 Å)"}, "lowest_mixture_of_other_formulas": [{"formula": "Fr2PbS2", "space_group": "P2_1/c", "share_of_atoms": 0.714, "formation_energy_eV_per_atom": -1.029, "structure_is_by_analogy": true}, {"formula": "PbS", "space_group": "Fm-3m", "share_of_atoms": 0.286, "formation_energy_eV_per_atom": -0.671, "structure_is_from": "the Materials Project"}], "energy_above_that_mixture_meV_per_atom": 50}, "structure": {"cell": {"a": 10.618}, "sites": [["Fr", "8a", 0.0223, 0.0223, 0.0223], ["Pb", "8a", 0.2452, 0.2452, 0.2452], ["S", "12b", 0.2884, 0, 0.25]], "relaxed_in": "r²SCAN+rVV10", "before_relaxation": {"source": "a guess, made by putting other elements into another crystal's structure, with its cell estimated from like compounds, by learned potentials and a fit to DFT's volumes", "space_group": "I2_13", "cell": {"a": 10.761}, "sites": [["Fr", "8a", 0.0231, 0.0231, 0.0231], ["Pb", "8a", 0.2449, 0.2449, 0.2449], ["S", "12b", 0.2891, 0, 0.25]]}}, "notes_on_the_results": {"notes": ["Through its 3 S, Pb shares corners with 3 Pb (Pb–S–Pb 160°). That count leaves out Fr.", "The relaxed crystal is itself among the listed phases, one built by analogy with a form of Cs₂Pb₂S₃.", "No moments survive from a start with parallel spins.", "The band gap is indirect, from H to a point near k = (0.82, 0, 0). At their nearest, the two edges' k-points lie 0.11 Å⁻¹ apart. The least direct gap lies at a point near k = (0.95, 0, 0). Here k is in the reciprocal axes of the conventional cell."]}, "run_times": {"relaxation_and_ground_state": ["The learned potential PET-MAD, first guess at the structure, which DFT may not use (14 atoms): 13 s on 4 vCPUs (AMD EPYC).", "r²SCAN+rVV10 single point, 2 runs (14 atoms, 3×3×3 k-mesh): 62 s and 3.0 min (spin-polarised) on 4 vCPUs (Intel Xeon).", "r²SCAN+rVV10 relaxation, 2 runs (14 atoms): 19 s (4×4×4 k-mesh, 2 steps) and 58 s (3×3×3 k-mesh, 5 steps) on 16 vCPUs.", "r²SCAN+rVV10 single point with band energies, 3 runs (14 atoms, 3×3×3 k-mesh): from 24 s (bands at 19 k-points) to 47 s (bands at 25 k-points) on 16 vCPUs (Intel Xeon), summing to 1.9 min.", "r²SCAN+rVV10 single point with band energies (14 atoms, 3×3×3 k-mesh, bands at 14 k-points): 1.7 min on 4 vCPUs (Intel Xeon).", "r²SCAN+rVV10+SOC single point with band energies, 2 runs (14 atoms, 3×3×3 k-mesh): 1.9 min (bands at 8 k-points) and 6.5 min (with a search for the band edges over many further k-points) on 16 vCPUs (Intel Xeon).", "Together these used 3.5 vCPU-hours."]}}